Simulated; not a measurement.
{"material": "amorphous SiO₂/largely crystalline HfO₂ with an oxide layer of 50% La and 50% Na, at 10.9×10¹⁴ cations/cm²", "family": "thinner and thicker dipole layers between amorphous silica and largely crystalline hafnia", "design": {"dopant": "Na", "codopant": "La", "share": 50, "cations": 12}, "added_cations_1e14_per_cm2": {"La": 5.44, "Na": 5.44}, "method": "Learned potentials made this structure. NEP89 quenched the two films, and PET-MAD relaxed them, and then, with every mass set to 25 u, melted the middle of the stack at 5000 K, held it at 3200 K for 4.5 ps, cooled it to 1400 K in 9 ps and then to 100 K, and relaxed it. r²SCAN at 500 eV (PAW, Γ point, dipole correction) then relaxed it for up to 12 steps, towards 0.12 eV/Å. Atoms tagged 0 stayed where the potentials put them, and those tagged 2 moved as one body. The undoped stacks' and crystalline oxides' values were calculated beforehand in the DFT code, with the same PAW files. A threshold shift is the vacuum step of a blank, which is the same stack with a layer of HfO₂, less this stack's. The blank's layer has as many cations as this one. What HSE06 adds to the blank is taken from a blank with eight. No cell was tested for whether bonds still join the silica to the hafnia.", "check_against_measurements": "At this dose the method failed its check. With La, Al and Y, mean shifts from the blank were 0.37 V off, where predicting no shift gives 0.29, though the three came out in the measured order. From the stack with no layer, which wasn't the check's zero, they were 0.20 V off. The measured values were interpolated or scaled from other doses, and the other elements and quantities are unchecked at this one. Measured with La alone, in other stacks: −55 mV for each 10¹⁴/cm² (Suarez-Segovia et al., IEEE Electron Device Letters), and −0.35 V from a cap of unknown dose (Sato et al., VLSI Symposium 2008). No measured shift was compared for Na.", "limits": "There is no silicon channel, gate metal or fixed charge, and the layer was put at the interface by hand. The potentials have no explicit long-range electrostatics. PET-MAD's energies favour large dipoles more than r²SCAN's do, so it probably exaggerates differences between layers. The slab's free faces can set its gap. The melt's height is fixed by an assumed volume for each oxide, which the added thickness mostly repeats.", "note": "This is one small glass. Its step scatters from glass to glass by 0.6 to 1.2 V, depending on the layer, so only the mean of many is a prediction. A state's shares are as the DFT code divides it among the atoms, and another division would give other shares.", "zero_of_the_shifts": "The blank only adds HfO₂ to HfO₂, which should shift nothing, yet its vacuum step lies 0.41 ± 0.05 V from that of the stack with no layer, for an unknown cause. So the zero of these shifts is unsure by about that much, and those from the blank were mostly more negative than the measured ones.", "threshold_shift_of_all_cells_V": {"mean": -1.613, "standard_error": 0.081, "cells": 126, "mean_from_the_stack_with_no_layer": -1.198}, "r2SCAN": {"vacuum_step_hafnia_less_silica_eV": 0.048, "slab_gap_eV": 4.01, "highest_filled_state_shares": {"Si": 0.03, "O": 0.94, "Hf": 0.0, "La": 0.01, "Na": 0.02}, "lowest_empty_state_shares": {"Si": 0.17, "O": 0.64, "Hf": 0.02, "La": 0.05, "Na": 0.12}, "threshold_shift_V": -1.311, "largest_force_left_eV_per_angstrom": 0.081, "dopants": {"La": {"effective_coordination_number": 5.13, "oxygen_bond_angstrom": 2.418, "share_of_its_oxygens_on_Si": 0.42, "share_of_its_oxygens_on_Hf": 0.67}, "Na": {"effective_coordination_number": 3.98, "oxygen_bond_angstrom": 2.397, "share_of_its_oxygens_on_Si": 0.58, "share_of_its_oxygens_on_Hf": 0.5}}, "Si_O_Si_bridges": 41, "oxygens_on_one_Si": 14, "O_O_bonds": 0}, "structure_from_the_learned_potentials": {"cell_angstrom": [10.5, 10.5, 30.0], "elements": "Si Si O O Si O Si O Si Si O O O O O O Si O O Si O O Si O O O O O Si O O O O Si O O Si Si O O Si O Si Si O O Si Si O O O O O O Si O O O O O O O Si O O Si O Si Si O O Si O O O Hf Hf O Hf Hf O Hf Hf O O O O O O Hf O O O O O O O O O Hf Hf O O O Hf Hf O O O Hf O O O O Hf O Hf O O Hf Hf O Hf Hf Hf Hf O O O O O Hf O Hf O O O O O Hf O O O Hf La O O O O Na La Na La O O O O La Na O La O Na Na O Na O La", "tags": "101011110001111000100001101100000001100111100011101010011100011000010001112212221112122122111221222121121112122221211122121121211122221121211122111111111111111111111111", "positions_angstrom": [[0.758, 3.514, 11.96], [3.743, 7.962, 6.217], [10.261, 7.344, 12.663], [6.683, 7.696, 8.112], [9.514, 6.229, 11.826], [1.252, 7.791, 9.522], [6.609, 10.136, 12.153], [2.72, 5.626, 9.288], [7.82, 4.75, 7.27], [2.595, 2.684, 7.547], [5.491, 1.182, 6.384], [5.354, 8.699, 16.494], [5.414, 6.272, 13.035], [2.543, 0.957, 15.189], [5.76, 10.162, 10.731], [7.615, 5.301, 8.789], [2.109, 6.927, 8.527], [10.08, 1.79, 8.383], [6.217, 6.8, 10.533], [6.416, 6.373, 8.997], [4.412, 10.348, 8.346], [3.906, 3.559, 7.866], [4.159, 0.345, 6.809], [0.312, 10.06, 12.953], [6.787, 8.524, 12.509], [9.396, 4.462, 7.107], [4.351, 2.993, 12.845], [4.126, 1.609, 10.55], [6.806, 7.455, 6.5], [1.114, 6.364, 7.395], [6.284, 1.548, 8.88], [2.072, 2.208, 8.983], [2.573, 7.153, 5.365], [4.028, 4.717, 8.987], [5.128, 5.672, 8.334], [10.424, 2.734, 10.737], [10.137, 7.958, 9.601], [6.64, 1.864, 7.314], [7.368, 5.939, 6.245], [2.267, 3.548, 11.378], [6.006, 7.362, 17.216], [10.358, 4.864, 12.078], [0.882, 9.709, 11.459], [9.496, 8.738, 6.572], [3.752, 9.564, 5.917], [1.523, 3.654, 6.873], [6.401, 1.435, 14.572], [0.668, 1.771, 9.629], [4.569, 4.138, 10.39], [0.493, 5.216, 5.177], [7.975, 6.077, 12.361], [6.892, 3.44, 7.037], [5.56, 7.51, 18.788], [9.544, 8.254, 8.134], [1.056, 6.641, 5.803], [9.486, 6.62, 10.245], [10.028, 9.15, 10.652], [1.1, 0.516, 10.492], [3.296, 7.754, 7.782], [2.926, 1.389, 6.656], [8.011, 1.134, 6.917], [2.279, 9.036, 11.74], [3.838, 3.038, 11.358], [10.473, 7.84, 5.62], [5.292, 7.533, 5.885], [9.605, 1.288, 6.889], [10.063, 10.273, 6.507], [5.082, 0.647, 9.64], [0.107, 3.94, 6.169], [7.954, 8.522, 6.03], [10.096, 2.412, 5.781], [6.562, 6.916, 12.132], [2.136, 9.285, 17.556], [8.586, 9.367, 20.555], [1.873, 4.026, 23.006], [8.593, 0.524, 24.388], [9.595, 0.656, 20.474], [4.591, 7.53, 22.812], [3.346, 0.527, 24.397], [6.007, 2.276, 23.287], [1.09, 5.861, 17.435], [0.364, 8.286, 14.268], [1.791, 2.499, 19.513], [9.844, 4.029, 22.802], [0.5, 2.318, 21.171], [9.842, 0.528, 22.805], [4.642, 2.28, 24.764], [5.858, 9.235, 21.157], [4.592, 0.53, 22.81], [0.76, 5.777, 23.287], [2.825, 7.194, 19.737], [10.404, 2.293, 15.8], [5.887, 2.283, 21.22], [9.841, 7.528, 22.802], [1.872, 7.529, 23.007], [0.287, 3.99, 19.226], [9.89, 2.279, 24.762], [7.45, 9.278, 24.811], [7.45, 5.772, 24.816], [1.851, 2.727, 15.5], [6.007, 9.277, 23.289], [8.648, 4.658, 17.084], [0.93, 0.506, 19.418], [2.199, 2.277, 24.823], [9.475, 7.624, 20.774], [1.801, 9.034, 19.53], [5.396, 5.789, 21.107], [2.2, 9.277, 24.822], [0.591, 9.085, 21.172], [3.344, 7.527, 24.399], [7.122, 0.526, 22.996], [4.592, 4.034, 22.812], [1.872, 0.527, 23.009], [5.667, 0.676, 18.713], [0.759, 2.276, 23.291], [3.518, 1.991, 20.318], [9.451, 6.374, 17.253], [0.039, 7.545, 19.03], [9.891, 9.273, 24.762], [8.596, 7.523, 24.388], [9.503, 4.128, 20.768], [7.449, 2.274, 24.81], [4.97, 0.562, 20.579], [4.721, 7.637, 20.569], [0.758, 9.276, 23.29], [1.456, 5.72, 19.399], [7.122, 4.027, 22.997], [3.552, 9.59, 20.191], [5.829, 3.8, 18.914], [7.66, 7.488, 17.213], [7.119, 7.525, 23.004], [3.344, 4.027, 24.398], [9.891, 5.774, 24.759], [8.595, 4.024, 24.386], [0.514, 5.819, 21.186], [9.942, 6.845, 15.422], [4.642, 5.778, 24.774], [5.247, 1.948, 15.596], [2.199, 5.777, 24.818], [4.785, 3.887, 20.512], [7.151, 2.771, 13.987], [8.567, 5.848, 20.327], [4.644, 9.279, 24.768], [6.005, 5.774, 23.295], [0.221, 0.336, 17.084], [5.754, 0.343, 13.408], [2.102, 2.205, 17.521], [9.87, 9.654, 15.323], [0.739, 2.844, 13.417], [7.537, 8.88, 15.293], [9.391, 1.13, 13.881], [9.314, 4.38, 14.859], [5.248, 4.339, 14.533], [7.956, 0.474, 12.028], [8.928, 0.662, 18.527], [2.897, 4.357, 19.698], [5.347, 6.09, 16.434], [4.119, 0.189, 16.894], [8.099, 2.084, 10.407], [7.537, 0.61, 15.366], [7.44, 2.59, 18.091], [2.984, 4.429, 15.314], [3.274, 7.247, 12.454], [7.249, 9.455, 18.747], [8.51, 2.463, 20.322], [3.306, 0.254, 13.097], [2.232, 7.825, 14.603], [2.962, 6.683, 16.335]]}, "structure_after_r2SCAN": {"cell_angstrom": [10.5, 10.5, 30.0], "elements": "Si Si O O Si O Si O Si Si O O O O O O Si O O Si O O Si O O O O O Si O O O O Si O O Si Si O O Si O Si Si O O Si Si O O O O O O Si O O O O O O O Si O O Si O Si Si O O Si O O O Hf Hf O Hf Hf O Hf Hf O O O O O O Hf O O O O O O O O O Hf Hf O O O Hf Hf O O O Hf O O O O Hf O Hf O O Hf Hf O Hf Hf Hf Hf O O O O O Hf O Hf O O O O O Hf O O O Hf La O O O O Na La Na La O O O O La Na O La O Na Na O Na O La", "tags": "101011110001111000100001101100000001100111100011101010011100011000010001112212221112122122111221222121121112122221211122121121211122221121211122111111111111111111111111", "positions_angstrom": [[0.749, 3.488, 11.892], [3.743, 7.962, 6.217], [10.481, 7.246, 12.512], [6.683, 7.696, 8.112], [9.553, 6.206, 11.769], [1.251, 7.793, 9.504], [6.587, 10.116, 12.105], [2.714, 5.615, 9.265], [7.82, 4.75, 7.27], [2.595, 2.684, 7.547], [5.491, 1.182, 6.384], [5.216, 8.647, 16.307], [5.458, 6.227, 13.022], [2.595, 1.025, 14.963], [5.714, 10.133, 10.706], [7.615, 5.301, 8.789], [2.109, 6.927, 8.527], [10.08, 1.79, 8.383], [6.235, 6.795, 10.529], [6.416, 6.373, 8.997], [4.412, 10.348, 8.346], [3.906, 3.559, 7.866], [4.159, 0.345, 6.809], [0.503, 9.903, 12.925], [6.777, 8.518, 12.489], [9.396, 4.462, 7.107], [4.271, 2.927, 12.815], [4.11, 1.615, 10.515], [6.806, 7.455, 6.5], [1.114, 6.364, 7.395], [6.284, 1.548, 8.88], [2.072, 2.208, 8.983], [2.573, 7.153, 5.365], [4.028, 4.717, 8.987], [5.128, 5.672, 8.334], [10.407, 2.658, 10.723], [10.139, 7.952, 9.597], [6.64, 1.864, 7.314], [7.368, 5.939, 6.245], [2.246, 3.58, 11.288], [5.81, 7.305, 17.046], [10.276, 4.775, 11.995], [1.024, 9.624, 11.403], [9.496, 8.738, 6.572], [3.752, 9.564, 5.917], [1.523, 3.654, 6.873], [6.461, 1.407, 14.518], [0.674, 1.722, 9.617], [4.58, 4.135, 10.382], [0.493, 5.216, 5.177], [8.031, 6.144, 12.347], [6.892, 3.44, 7.037], [5.22, 7.408, 18.579], [9.544, 8.254, 8.134], [1.056, 6.641, 5.803], [9.482, 6.598, 10.188], [10.087, 9.133, 10.659], [1.142, 0.478, 10.468], [3.296, 7.754, 7.782], [2.926, 1.389, 6.656], [8.011, 1.134, 6.917], [2.481, 9.042, 11.563], [3.808, 3.041, 11.32], [10.473, 7.84, 5.62], [5.292, 7.533, 5.885], [9.605, 1.288, 6.889], [10.063, 10.273, 6.507], [5.072, 0.645, 9.632], [0.107, 3.94, 6.169], [7.954, 8.522, 6.03], [10.096, 2.412, 5.781], [6.584, 6.908, 12.126], [1.769, 9.216, 17.362], [8.217, 9.195, 20.388], [1.462, 3.856, 22.809], [8.182, 0.355, 24.191], [9.182, 0.51, 20.316], [4.18, 7.361, 22.616], [2.935, 0.357, 24.201], [5.596, 2.107, 23.09], [0.768, 5.645, 17.236], [0.306, 8.124, 14.237], [1.405, 2.327, 19.354], [9.433, 3.86, 22.605], [0.095, 2.162, 20.987], [9.432, 0.358, 22.609], [4.231, 2.111, 24.567], [5.456, 9.068, 20.956], [4.181, 0.361, 22.613], [0.349, 5.607, 23.091], [2.482, 7.011, 19.38], [10.252, 2.189, 15.581], [5.477, 2.116, 21.019], [9.43, 7.359, 22.606], [1.461, 7.359, 22.811], [-0.103, 3.816, 19.03], [9.479, 2.11, 24.565], [7.039, 9.108, 24.615], [7.039, 5.603, 24.62], [1.719, 2.665, 15.403], [5.596, 9.107, 23.093], [8.273, 4.531, 16.845], [0.507, 0.342, 19.261], [1.789, 2.108, 24.626], [9.101, 7.449, 20.577], [1.404, 8.868, 19.305], [4.975, 5.627, 20.899], [1.79, 9.108, 24.625], [0.224, 8.873, 20.972], [2.934, 7.358, 24.203], [6.711, 0.357, 22.799], [4.181, 3.865, 22.615], [1.461, 0.358, 22.813], [5.255, 0.535, 18.56], [0.348, 2.107, 23.094], [3.089, 1.817, 20.21], [9.171, 6.195, 17.032], [-0.32, 7.338, 18.822], [9.48, 9.104, 24.565], [8.185, 7.354, 24.192], [9.107, 3.956, 20.581], [7.038, 2.105, 24.614], [4.537, 0.392, 20.424], [4.33, 7.476, 20.35], [0.348, 9.107, 23.094], [1.062, 5.539, 19.219], [6.711, 3.858, 22.8], [3.137, 9.397, 20.027], [5.327, 3.651, 18.689], [7.45, 7.408, 17.111], [6.708, 7.355, 22.807], [2.934, 3.857, 24.202], [9.48, 5.605, 24.562], [8.184, 3.855, 24.19], [0.121, 5.661, 20.995], [9.66, 6.726, 15.21], [4.231, 5.608, 24.577], [5.391, 1.874, 15.662], [1.788, 5.608, 24.622], [4.36, 3.72, 20.335], [7.106, 2.763, 13.87], [8.169, 5.675, 20.163], [4.233, 9.11, 24.571], [5.594, 5.605, 23.098], [-0.229, 0.311, 16.949], [5.766, 0.336, 13.365], [1.814, 2.006, 17.383], [9.761, 9.535, 15.136], [0.77, 2.788, 13.322], [7.448, 8.826, 15.182], [9.466, 0.984, 13.642], [8.977, 4.096, 14.718], [5.173, 4.279, 14.507], [7.932, 0.441, 11.9], [8.488, 0.524, 18.381], [2.487, 4.177, 19.545], [5.192, 6.016, 16.268], [3.798, 0.037, 16.721], [8.015, 2.214, 10.482], [7.658, 0.58, 15.207], [6.942, 2.4, 17.895], [2.902, 4.325, 15.314], [3.355, 7.345, 12.634], [6.85, 9.343, 18.641], [8.1, 2.306, 20.181], [3.375, 0.376, 12.903], [2.155, 7.666, 14.649], [2.8, 6.494, 16.414]]}, "run_times": ["melt and quench of 2 cells with the learned potential PET-MAD, 64 runs (168 atoms): 3,001 to 10,819 s each on 4 vCPUs (AMD EPYC, Intel Xeon).", "r²SCAN relaxation, 126 runs (168 atoms): 140 to 1,086 s each on 16 vCPUs (AMD EPYC, Intel Xeon).", "HSE06 single point, 4 runs (168 atoms): 629 to 934 s each on 16 vCPUs (AMD EPYC, Intel Xeon)."]}